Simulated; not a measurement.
{"formula": "CsPbI2Br", "space_group": "Pnma", "property": "relaxed structure and ground state", "method": {"name": "revPBE+D3", "program": "dft", "in_general": "The crystal is relaxed with density functional theory in a plane-wave PAW code, using revPBE+D3, with spin. That is revPBE, a GGA functional, with the D3(BJ) correction for dispersion forces. DFT starts from a learned potential's guess (PET-MAD or PET-OMat) where that lies near the starting structure, and from the starting structure too where the guess goes far. A few collinear magnetic orders are tried wherever a moment survives, and the relaxation keeps the starting symmetry unless such an order lowers it. All this is at 0 K, for perfectly ordered crystals, without zero-point energy, spin–orbit coupling or a Hubbard U.", "caveats": ["Spin–orbit coupling, which is left out, may narrow this gap. In our tests on 186 insulators with lead, pooled over methods from PBE and r²SCAN to hybrids and G₀W₀, it took 0.3 eV off the gap in the median, and up to 1.4.", "The real perovskite has I and Br mixed. This is an ordered model of it."]}, "structure": {"cell": {"a": 8.923, "b": 11.679, "c": 8.732}, "sites": [["Cs", "4c", 0.0657, 0.25, 0.5104], ["Pb", "4a", 0, 0, 0], ["I", "8d", 0.2076, 0.548, 0.7052], ["Br", "4c", 0.4807, 0.25, 0.5835]], "relaxed_in": "revPBE+D3", "starting_structure": "a guess, made by putting Br on a third of the I sites of the black orthorhombic CsPbI3 from the Crystallography Open Database", "before_relaxation": {"space_group": "Pnma", "cell": {"a": 8.708, "b": 12.264, "c": 8.427}, "sites": [["Cs", "4c", 0.0616, 0.25, 0.4799], ["Pb", "4a", 0, 0, 0], ["I", "8d", 0.1987, 0.5327, 0.6955], ["Br", "4c", 0.497, 0.25, 0.5646]]}}, "values": {"volume_Å3_per_atom": 45.5, "density_g_per_cm3": 4.92, "formation_energy_eV_per_atom": -1.11, "band_gap_eV": 1.9, "least_direct_gap_eV": 1.9, "magnetic_order": "none"}, "notes_on_the_results": {"notes": ["Relaxed CsPbI₂Br: space group Pnma, 20 atoms in the primitive cell, 45.50 Å³ per atom, 4.92 g/cm³", "Neighbours: Cs has 2 Br at 3.63 and 3.76 Å and 6 I (2 at 3.88, 2 at 4.08 and 2 at 4.09 Å). Pb has 2 Br at 3.01 Å and 4 I (2 at 3.21 and 2 at 3.22 Å) [PbBr₂I₄ octahedron]. I has 2 Pb at 3.21 and 3.22 Å (152° apart) and 3 Cs (1 at 3.88, 1 at 4.08 and 1 at 4.09 Å). Br has 2 Pb at 3.01 Å (151° apart) and 2 Cs at 3.63 and 3.76 Å.", "DFT ends in this structure both from the starting structure and from a learned potential's guess.", "Formation energy: −1.110 eV per atom, from bcc Cs (space group Im-3m), fcc Pb (space group Fm-3m), solid I₂ (space group Cmce) and solid Br₂ (space group Cmce).", "Magnetism: no moments survive from a start with parallel spins.", "Band gap (revPBE+D3): 1.90 eV, direct, at Γ. Spin–orbit coupling, which is left out, may narrow this gap. In our tests on 186 insulators with lead, pooled over methods from PBE and r²SCAN to hybrids and G₀W₀, it took 0.3 eV off the gap in the median, and up to 1.4."]}, "run_times": {"this_calculation": ["The learned potential PET-MAD, first guess at the structure, which DFT may not use (20 atoms): 11 s on 4 vCPUs (AMD EPYC).", "revPBE+D3 single point, 2 runs (20 atoms, 18 k-points, spin-polarised): 33 s each on 4 vCPUs (AMD EPYC).", "revPBE+D3 relaxation, 2 runs (20 atoms): 11 s (18 k-points, 6 steps) and 13 s (54 k-points, 3 steps) on 16 vCPUs (AMD EPYC).", "revPBE+D3 relaxation (20 atoms, 8 k-points, 5 steps): 24 s on 4 vCPUs (AMD EPYC).", "revPBE+D3 single point with band energies (20 atoms, 18 k-points, bands at 47 k-points): 38 s on 16 vCPUs (Intel Xeon).", "revPBE+D3 single point with band energies (20 atoms, 18 k-points, bands at 4 k-points): 18 s on 4 vCPUs (AMD EPYC).", "s-dftd3, D3 dispersion energies at several volumes (20 atoms): 1 s on 4 vCPUs (AMD EPYC).", "Together these used 25 vCPU-minutes."]}}